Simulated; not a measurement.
{"formula": "Y2NBr3", "space_group": "C2/m", "property": "refractive index and optical absorption", "method": {"name": "r²SCAN+rVV10 by independent particles, moved to HSE06's gap, without excitons, local fields, phonons or spin–orbit coupling", "program": "dft", "known_error": "In our tests on 54 crystals with direct gaps over 1.2 eV, it missed the refractive index measured below the gap by 3% on average, while Abbe numbers were about a quarter too high, and absorption near the edge was often only half the measured."}, "notes": ["Local fields would lower the index and the absorption most for light polarised perpendicular to its layers. In our tests on four layered semiconductors, that index less the one within the layers was 0.2 to 0.6 too high, so a large birefringence may be half the real one, and a small one many times too small or of the wrong sign.", "The onsets share the error of HSE06's gap. In our tests on 150 semiconductors to which it gave 1 to 4 eV, HSE06 missed the measured gap by 0.3 eV on average, and was up to about 1 eV too narrow in ionic ones.", "Coordinates of k are in the reciprocal axes of the conventional cell.", "The remaining notes are on the crystal's structure and ground state.", "The gap of a halide in r²SCAN+rVV10 is typically 25 to 35% too narrow, by our tests."], "caution": "The crystal's structure or ground state is in some doubt; see the notes after the results.", "values": {"refractive_index_at_long_wavelengths": 2.07, "electronic_permittivity": 4.27, "refractive_index_at_589_nm": 2.13, "refractive_index_at_589_nm_by_polarisation": {"at 22° from a": 2.1, "along b": 2.13, "at 53° from c": 2.17}, "birefringence_at_long_wavelengths": 0.057, "birefringence_at_589_nm": 0.067, "abbe_number": 22, "onset_of_direct_absorption_at_1_per_μm_eV": 3.3, "onset_above_band_gap_eV": 0.48, "onset_of_direct_absorption_at_10_per_μm_eV": 4.9, "direct_absorption_at_589_nm_per_μm": 0, "efficiency_of_an_ideal_solar_cell_0.5_μm_thick_by_direct_absorption_percent": 1.5}, "structure": {"cell": {"a": 16.875, "b": 3.85, "c": 10.997, "beta": 121.34}, "sites": [["Y", "4i", 0.0806, 0, 0.4554], ["Y", "4i", 0.3661, 0, 0.2137], ["N", "4i", 0.0738, 0, 0.6539], ["Br", "4i", 0.1629, 0, 0.015], ["Br", "4i", 0.2752, 0, 0.3829], ["Br", "4i", 0.4517, 0, 0.761]], "relaxed_in": "r²SCAN+rVV10", "starting_structure": "a calculated one, made by putting other elements into a structure from the Materials Project or the Crystallography Open Database and relaxing it with the learned potential PET-OMat"}, "ground_state": {"method": "r²SCAN+rVV10", "program": "dft", "energy_above_hull_meV_per_atom": 9, "magnetic_order": "none"}, "notes_on_the_results": {"notes": ["Every transition is moved up by 0.71 eV, which makes the least direct gap 3.23 eV, as in HSE06. The band gap in HSE06 is 2.83 eV, and without phonons nothing is absorbed between the two.", "The transition across r²SCAN+rVV10's least direct gap, at a point near k = (0.67, 0, −0.08), is weak: its Kane energy 2|p|²/m is 0.08 eV, as a mean over polarisations. The first transition at that point whose mean Kane energy is 1 eV or more lies 2.46 eV higher.", "Some polarisation reaches 1 per μm at 3.24 eV, and at 3.82 eV all of them do, a spread of 0.58 eV. The first polarisation lies at 13° from a and the last along b, 90° apart. In between, the strongest absorption falls back to 1.1 per μm, at 3.61 eV.", "Up to 10 eV, the mean ε₂, smoothed by 0.1 eV, has a peak of 6.8 at 8.5 eV.", "Sunlight (AM1.5G) offers 2.9 mA/cm² above the band gap of 2.83 eV, of which a film 500 nm thick on a mirror, with no reflection at its front, absorbs 0.7 by direct transitions. With only the radiative loss of a perfect absorber with that gap, a film's efficiency would be 1.5%. With so indirect a gap a real film also absorbs with a phonon's help, as silicon does, and could be far more efficient.", "The remaining notes are on the crystal's structure and ground state.", "The crystal lies 9 meV per atom above another structure of this formula, one built by analogy with a form of Gd₂NBr₃, in space group P-1."]}, "run_times": {"this_property": ["HSE06 single point with band energies (12 atoms, 36 k-points, bands at 5 k-points): 17 s on 16 vCPUs (AMD EPYC).", "r²SCAN+rVV10 single point with independent-particle optics (12 atoms, 60 k-points, 15-point k-mesh for the optics, 124 bands, k·p interpolation between the k-points): 1.9 min on 4 vCPUs (Intel Xeon).", "r²SCAN+rVV10 single point with independent-particle optics (12 atoms, 60 k-points, 1 k-point for the optics, 45 empty bands): 43 s on 4 vCPUs (Intel Xeon).", "Together these used 15 vCPU-minutes."]}}